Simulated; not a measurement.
{"formula": "C6H16GeI2P2", "space_group": "P-1", "property": "electric field gradients and quadrupole couplings", "method": {"name": "r²SCAN+rVV10", "program": "dft", "known_error": "In our tests on 74 crystals, 83 quadrupole couplings of various elements lay typically 10% from the measured ones, and within 25% four times in five, though small ones can be far off."}, "notes": ["The gradients are for atoms at rest. Vzz is the tensor's principal value of largest size. A coupling is the size of eQVzz/h, for the isotope's tabulated quadrupole moment Q (Stone, IAEA, INDC(NDS)-0833, 2021). A site's number counts its element's sites in the structure's order.", "Spin–orbit coupling is left out, which can move the gradients at and beside I. In our tests it moved some heavy elements' by next to nothing, and Bi's in Bi₂Se₃ by over half.", "Our tests had no ²H. Where water or a CH₃, NH₃ or NH₄ group turns, a measured coupling is an average, and can be far smaller.", "The remaining notes are on the crystal's structure and ground state.", "In a crystal of molecules, the gap in r²SCAN+rVV10 was typically 35 to 45% narrower than by G₀W₀ in our tests."], "caution": "Some of these results are doubtful; see the notes after them.", "values": {"sites": {"Ge": {"Vzz_1e21_V_per_m2": -12.3, "asymmetry": 0.77, "isotope": "73Ge", "quadrupole_coupling_size_MHz": 58.2, "highest_NQR_line_MHz": 9.22}, "C1": {"Vzz_1e21_V_per_m2": -1.08, "asymmetry": 0.91}, "C2": {"Vzz_1e21_V_per_m2": -0.77, "asymmetry": 0.99}, "C3": {"Vzz_1e21_V_per_m2": 1.31, "asymmetry": 0.27}, "C4": {"Vzz_1e21_V_per_m2": 1.24, "asymmetry": 0.03}, "C5": {"Vzz_1e21_V_per_m2": 1.35, "asymmetry": 0.18}, "C6": {"Vzz_1e21_V_per_m2": 1.08, "asymmetry": 0.5}, "P1": {"Vzz_1e21_V_per_m2": -3.89, "asymmetry": 0.23}, "P2": {"Vzz_1e21_V_per_m2": -4.24, "asymmetry": 0.17}, "H1": {"Vzz_1e21_V_per_m2": 2.65, "asymmetry": 0.01, "isotope": "2H", "quadrupole_coupling_size_MHz": 0.183, "highest_NQR_line_MHz": 0.138}, "H2": {"Vzz_1e21_V_per_m2": 2.64, "asymmetry": 0.03, "isotope": "2H", "quadrupole_coupling_size_MHz": 0.183, "highest_NQR_line_MHz": 0.138}, "H3": {"Vzz_1e21_V_per_m2": 2.75, "asymmetry": 0.03, "isotope": "2H", "quadrupole_coupling_size_MHz": 0.19, "highest_NQR_line_MHz": 0.144}, "H4": {"Vzz_1e21_V_per_m2": 2.74, "asymmetry": 0.01, "isotope": "2H", "quadrupole_coupling_size_MHz": 0.19, "highest_NQR_line_MHz": 0.143}, "H5": {"Vzz_1e21_V_per_m2": 2.69, "asymmetry": 0.03, "isotope": "2H", "quadrupole_coupling_size_MHz": 0.186, "highest_NQR_line_MHz": 0.141}, "H6": {"Vzz_1e21_V_per_m2": 2.76, "asymmetry": 0.02, "isotope": "2H", "quadrupole_coupling_size_MHz": 0.191, "highest_NQR_line_MHz": 0.144}, "H7": {"Vzz_1e21_V_per_m2": 2.8, "asymmetry": 0.01, "isotope": "2H", "quadrupole_coupling_size_MHz": 0.194, "highest_NQR_line_MHz": 0.146}, "H8": {"Vzz_1e21_V_per_m2": 2.77, "asymmetry": 0.02, "isotope": "2H", "quadrupole_coupling_size_MHz": 0.192, "highest_NQR_line_MHz": 0.145}, "H9": {"Vzz_1e21_V_per_m2": 2.78, "asymmetry": 0.01, "isotope": "2H", "quadrupole_coupling_size_MHz": 0.192, "highest_NQR_line_MHz": 0.145}, "H10": {"Vzz_1e21_V_per_m2": 2.83, "asymmetry": 0.01, "isotope": "2H", "quadrupole_coupling_size_MHz": 0.195, "highest_NQR_line_MHz": 0.147}, "H11": {"Vzz_1e21_V_per_m2": 2.71, "asymmetry": 0.01, "isotope": "2H", "quadrupole_coupling_size_MHz": 0.187, "highest_NQR_line_MHz": 0.141}, "H12": {"Vzz_1e21_V_per_m2": 2.69, "asymmetry": 0.02, "isotope": "2H", "quadrupole_coupling_size_MHz": 0.186, "highest_NQR_line_MHz": 0.141}, "H13": {"Vzz_1e21_V_per_m2": 2.73, "asymmetry": 0.0, "isotope": "2H", "quadrupole_coupling_size_MHz": 0.189, "highest_NQR_line_MHz": 0.142}, "H14": {"Vzz_1e21_V_per_m2": 2.71, "asymmetry": 0.01, "isotope": "2H", "quadrupole_coupling_size_MHz": 0.187, "highest_NQR_line_MHz": 0.141}, "H15": {"Vzz_1e21_V_per_m2": 2.71, "asymmetry": 0.02, "isotope": "2H", "quadrupole_coupling_size_MHz": 0.187, "highest_NQR_line_MHz": 0.141}, "H16": {"Vzz_1e21_V_per_m2": 2.84, "asymmetry": 0.01, "isotope": "2H", "quadrupole_coupling_size_MHz": 0.197, "highest_NQR_line_MHz": 0.148}, "I1": {"Vzz_1e21_V_per_m2": 36.8, "asymmetry": 0.14, "Vzz_axis": "towards a neighbouring Ge", "isotope": "127I", "quadrupole_coupling_size_MHz": 613, "highest_NQR_line_MHz": 183}, "I2": {"Vzz_1e21_V_per_m2": 24.3, "asymmetry": 0.17, "Vzz_axis": "towards a neighbouring Ge", "isotope": "127I", "quadrupole_coupling_size_MHz": 405, "highest_NQR_line_MHz": 121}}}, "structure": {"cell": {"a": 7.548, "b": 7.656, "c": 12.426, "alpha": 74.79, "beta": 81.24, "gamma": 73.4}, "sites": [["Ge", "2i", 0.1971, 0.2819, 0.1698], ["C", "2i", 0.0095, 0.8992, 0.3019], ["C", "2i", 0.1124, 0.9382, 0.6498], ["C", "2i", 0.241, 0.5386, 0.6745], ["C", "2i", 0.2872, 0.7047, 0.8469], ["C", "2i", 0.3381, 0.782, 0.1561], ["C", "2i", 0.3789, 0.8408, 0.3674], ["P", "2i", 0.1239, 0.7149, 0.7514], ["P", "2i", 0.2389, 0.9375, 0.2491], ["H", "2i", 0.0259, 0.7657, 0.3642], ["H", "2i", 0.0509, 0.1147, 0.7692], ["H", "2i", 0.0557, 0.9279, 0.5765], ["H", "2i", 0.1568, 0.5418, 0.6098], ["H", "2i", 0.2532, 0.9546, 0.624], ["H", "2i", 0.2428, 0.828, 0.8825], ["H", "2i", 0.2652, 0.4015, 0.7324], ["H", "2i", 0.2489, 0.8145, 0.0886], ["H", "2i", 0.2953, 0.5797, 0.9148], ["H", "2i", 0.3227, 0.9159, 0.4333], ["H", "2i", 0.3481, 0.6383, 0.2045], ["H", "2i", 0.3737, 0.5671, 0.6371], ["H", "2i", 0.382, 0.6925, 0.3979], ["H", "2i", 0.4226, 0.6995, 0.7996], ["H", "2i", 0.4757, 0.7985, 0.121], ["H", "2i", 0.4802, 0.1447, 0.6581], ["I", "2i", 0.1262, 0.2264, 0.9613], ["I", "2i", 0.2558, 0.3225, 0.4018]], "relaxed_in": "r²SCAN+rVV10", "starting_structure": "a measured one from the Crystallography Open Database"}, "ground_state": {"method": "r²SCAN+rVV10", "program": "dft", "energy_above_hull_meV_per_atom": 24, "magnetic_order": "none"}, "notes_on_the_results": {"notes": ["By Löwdin's projections, I1's p orbital along the axis of Vzz holds 1.62 electrons, and the two across it 1.92 each on average; I2's p orbital along the axis of Vzz holds 1.71 electrons, and the two across it 1.92 each on average. These counts move charge from anions to cations, so they compare only between sites with like neighbours, and to about 0.03 electron. In our tests such counts followed large changes of a gradient, but not always those of about 10%.", "Where the asymmetry is near 1, Vzz's sign and axis say little."]}, "run_times": {"this_property": ["r²SCAN+rVV10 single point with electric field gradients (54 atoms, 75 k-points): 26 s on 16 vCPUs (AMD EPYC).", "r²SCAN+rVV10 single point (54 atoms, 75 k-points): 40 s on 16 vCPUs (AMD EPYC).", "Together these used 18 vCPU-minutes."]}}